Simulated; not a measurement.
{"formula": "La2Pd5Zn5", "space_group": "Pmmm", "property": "relaxed structure and formation energy", "method": {"name": "r²SCAN", "program": "dft", "known_error": "On alloys and other crystals with few anions or none in our tests, it missed measured formation enthalpies by 0.05 eV per atom and volumes by 1.5% on average. Its competing phases and elements may have used any of our builds. Put on one zero, their energies agreed within 0.13 meV per atom in nine of ten, but about one magnetic run in fifty ended in another state."}, "notes": ["A learned potential took the relaxation's first steps, and DFT finished it. No distortion of lower symmetry was looked for, except any that an order of spins or orbitals brings, so the crystal may be unstable against one.", "The hull is built from a list of measured and predicted phases of these elements, in the same method. Most of those were relaxed by a learned potential and then loosely by DFT, which in a few left the potential's cell as it was.", "In our tests the cohesive energies of 22 transition metals missed by 0.4 eV per atom on average, and a compound carries its elements' errors in proportion.", "The states at the Fermi level are averaged over about 0.1 eV.", "A label such as La1 counts that element's sites, in the structure's order.", "The formation energy is relative to double hcp La, fcc Pd (ferromagnetic in r²SCAN, unlike the real metal; the moments lower that metal by about 10 meV per Pd atom) and hcp Zn.", "Our list of phases has no other structure of this formula, so none was compared."], "values": {"formation_energy_eV_per_atom": -0.673, "energy_above_hull_meV_per_atom": 13, "cohesive_energy_eV_per_atom": 3.65, "band_gap_eV": 0.0, "states_at_fermi_level_per_eV_per_atom": 0.55, "unenhanced_sommerfeld_coefficient_mJ_per_K2_per_mol_of_atoms": 1.3, "density_g_per_cm3": 8.7, "volume_Å3_per_atom": 18.08, "magnetic_order": "none", "dimensions_of_bonding": 3, "is_polar": false, "nearest_neighbours_Å": {"Pd–Zn": 2.61, "La–Pd": 2.99}, "neighbours": {"La1": "6 Pd (2 at 2.99 and 4 at 3.09 Å) and 12 Zn (4 at 3.43 and 8 at 3.48 Å)", "La2": "10 Pd (2 at 3.15, 4 at 3.18 and 4 at 3.43 Å) and 8 Zn at 3.45 Å", "Pd1": "4 Zn at 2.69 Å, 4 Pd at 2.76 Å and 4 La at 3.43 Å [distorted icosahedron]", "Pd2": "4 Zn at 2.61 Å, 4 Pd (2 at 2.76 and 2 at 3.02 Å) and 3 La (1 at 2.99 and 2 at 3.18 Å)", "Pd3": "6 Zn (4 at 2.66 and 2 at 2.67 Å), 3 Pd (2 at 3.02 and 1 at 3.14 Å) and 3 La (2 at 3.09 and 1 at 3.15 Å)", "Zn1": "4 Pd at 2.67 Å, 4 Zn at 2.73 Å and 4 La at 3.43 Å [icosahedron]", "Zn2": "5 Pd (2 at 2.61, 2 at 2.66 and 1 at 2.69 Å), 3 Zn (1 at 2.66, 1 at 2.67 and 1 at 2.73 Å) and 4 La (2 at 3.45 and 2 at 3.48 Å) [icosahedron]"}, "lowest_mixture_of_other_formulas": [{"formula": "LaPd2Zn3", "space_group": "P6/mmm", "share_of_atoms": 0.5, "formation_energy_eV_per_atom": -0.64, "structure_is_by_analogy": true}, {"formula": "LaPd3Zn2", "space_group": "P6/mmm", "share_of_atoms": 0.5, "formation_energy_eV_per_atom": -0.733, "structure_is_by_analogy": true}], "energy_above_that_mixture_meV_per_atom": 13}, "structure": {"cell": {"a": 4.315, "b": 5.33, "c": 9.434}, "sites": [["La", "1a", 0, 0, 0], ["La", "1g", 0, 0.5, 0.5], ["Pd", "1d", 0.5, 0, 0.5], ["Pd", "2q", 0, 0, 0.317], ["Pd", "2r", 0, 0.5, 0.1663], ["Zn", "1f", 0.5, 0.5, 0], ["Zn", "4v", 0.5, 0.2499, 0.2526]], "relaxed_in": "r²SCAN", "before_relaxation": {"source": "a calculated one from the Alexandria database", "space_group": "Pmmm", "cell": {"a": 4.374, "b": 5.372, "c": 9.458}, "sites": [["La", "1a", 0, 0, 0], ["La", "1g", 0, 0.5, 0.5], ["Pd", "1d", 0.5, 0, 0.5], ["Pd", "2q", 0, 0, 0.3194], ["Pd", "2r", 0, 0.5, 0.1673], ["Zn", "1f", 0.5, 0.5, 0], ["Zn", "4v", 0.5, 0.2495, 0.2514]]}}, "notes_on_the_results": {"notes": ["The relaxed crystal is itself among the listed phases, one from Alexandria.", "No lower state came from starting with parallel or opposed spins."]}, "run_times": {"relaxation_and_ground_state": ["The learned potential PET-MAD, first guess at the structure, which DFT may not use (12 atoms): 12 s on 4 vCPUs (Intel Xeon).", "r²SCAN single point, 10 runs (12 atoms): from 11 s (168 k-points, light settings) to 64 s (48 k-points, spin-polarised) on 4 vCPUs (AMD EPYC), summing to 4.1 min.", "r²SCAN single point, 4 runs (24 atoms, spin-polarised, light settings): from 17 s (90 k-points) to 23 s (84 k-points) on 16 vCPUs (AMD EPYC), summing to 78 s.", "r²SCAN relaxation (12 atoms, 180 k-points, 6 steps): 15 s on 16 vCPUs (AMD EPYC).", "r²SCAN single point with band energies (12 atoms, 210 k-points, bands at 210 k-points): 15 s on 16 vCPUs (AMD EPYC).", "Together these used 46 vCPU-minutes."]}}